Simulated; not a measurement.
{"formula": "NaAgTcF6", "space_group": "P-31c", "property": "relaxed structure and formation energy", "method": {"name": "r²SCAN", "program": "dft", "known_error": "On oxides and halides in our tests, it missed measured formation enthalpies by 0.07 eV per atom and volumes by 1% on average. Its competing phases and elements may have used any of our builds. Put on one zero, their energies agreed within 0.13 meV per atom in nine of ten, but about one magnetic run in fifty ended in another state."}, "notes": ["A learned potential took the relaxation's first steps, and DFT finished it. No distortion of lower symmetry was looked for, except any that an order of spins or orbitals brings, so the crystal may be unstable against one.", "The hull is built from a list of measured and predicted phases of these elements, in the same method. Most of those were relaxed by a learned potential and then loosely by DFT, which in a few left the potential's cell as it was.", "In our tests the cohesive energies of 22 transition metals missed by 0.4 eV per atom on average, and a compound carries its elements' errors in proportion.", "The density takes Tc's mass number as 98.", "The formation energy is relative to bcc Na, fcc Ag, hcp Tc and F₂ molecules.", "Our list of phases has no other structure of this formula, so none was compared.", "Technetium has no stable isotope, so this crystal is radioactive.", "Its gap is called direct or indirect in the zone of the magnetic cell, which is twice as large as the crystal's primitive cell and folds its bands.", "r²SCAN can choose the wrong magnetic order, or give one to a crystal that really has none."], "caution": "Some of these results are doubtful; see the notes after them.", "structure": {"cell": {"a": 5.703, "c": 9.475}, "sites": [["Na", "2c", "1/3", "2/3", 0.25], ["Ag", "2b", 0, 0, 0], ["Tc", "2d", "2/3", "1/3", 0.25], ["F", "12i", 0.0452, 0.3855, 0.6367]], "relaxed_in": "r²SCAN", "before_relaxation": {"source": "a calculated one from the Alexandria database", "space_group": "P-31c", "cell": {"a": 5.8, "c": 9.698}, "sites": [["Na", "2c", "1/3", "2/3", 0.25], ["Ag", "2b", 0, 0, 0], ["Tc", "2d", "2/3", "1/3", 0.25], ["F", "12i", 0.0463, 0.3861, 0.6376]]}}, "values": {"formation_energy_eV_per_atom": -2.348, "energy_above_hull_meV_per_atom": 13, "cohesive_energy_eV_per_atom": 4.07, "band_gap_eV": 2.49, "gap_is_direct": false, "least_direct_gap_eV": 2.51, "density_g_per_cm3": 4.26, "volume_Å3_per_atom": 14.83, "magnetic_order": "antiferromagnetic", "kind_of_order_is_decided_in_this_method": false, "net_moment_μB_per_formula_unit": 0.0, "dimensions_of_bonding": 3, "is_polar": false, "nearest_neighbours_Å": {"Tc–F": 1.95, "Na–F": 2.29, "Ag–F": 2.45}, "neighbours": {"Na": "6 F at 2.29 Å [NaF₆ octahedron, angles 71 to 100°]", "Ag": "6 F at 2.45 Å [AgF₆ octahedron, angles 85 to 95°]", "Tc": "6 F at 1.95 Å [TcF₆ octahedron, angles 86 to 93°]", "F": "1 Tc at 1.95 Å, 1 Na at 2.29 Å and 1 Ag at 2.45 Å"}, "shortest_distances_of_other_pairs_Å": {"Na–Tc": 3.29}, "lowest_mixture_of_other_formulas": [{"formula": "Ag2TcF6", "space_group": "P4_2/mnm", "share_of_atoms": 0.5, "formation_energy_eV_per_atom": -1.924, "structure_is_from": "OQMD"}, {"formula": "Na2TcF6", "space_group": "P4_2/mnm", "share_of_atoms": 0.5, "formation_energy_eV_per_atom": -2.798, "structure_is_from": "OQMD"}], "energy_above_that_mixture_meV_per_atom": 13}, "notes_on_the_results": {"notes": ["The lowest orders that were compared lie within 1 meV per magnetic atom of each other, so in this method the crystal would order only below about 10 K, if at all, unless other pairs of spins couple more strongly.", "Through its 6 F, Na shares edges with 3 Tc, and corners with 6 Ag. Through its 6 F, Ag shares corners with 6 Na and 6 Tc. Through its 6 F, Tc shares edges with 3 Na, and corners with 6 Ag.", "The magnetic order is undecided, since the lowest states are too close to rank with confidence.", "The gap depends on the order: in r²SCAN and on the same k-points, another state, with a net moment of 3.0 μB per formula unit, has a gap that is 0.17 eV narrower.", "Without a U, the gap in r²SCAN of a compound with moments on an open d shell can be several times too narrow."]}, "run_times": {"relaxation_and_ground_state": ["The learned potential PET-MAD, first guess at the structure, which DFT may not use (18 atoms): 15 s on 4 vCPUs (Intel Xeon).", "r²SCAN single point, 8 runs: from 7 s (18 atoms, 24 k-points, light settings) to 31 s (36 atoms, 12 k-points, spin-polarised, light settings) on 4 vCPUs (Intel Xeon), summing to 2.2 min.", "r²SCAN single point, 4 runs (spin-polarised): from 6 s (36 atoms, 12 k-points, light settings) to 40 s (36 atoms, 96 k-points) on 16 vCPUs, summing to 77 s.", "r²SCAN relaxation (18 atoms, 48 k-points, spin-polarised, 7 steps): 9 s on 16 vCPUs (Intel Xeon).", "r²SCAN single point with band energies, 3 runs (36 atoms, 96 k-points, spin-polarised): from 34 s (bands at 44 k-points) to 71 s (bands at 68 k-points) on 16 vCPUs, summing to 2.8 min.", "Together these used 77 vCPU-minutes."]}}